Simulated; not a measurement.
{"formula": "ZnAs2O4", "space_group": "P2_1/c", "property": "point defect", "of": {"defect": "Cl on O's site", "site": ["O", "4e", 0.0093, 0.2346, 0.8091]}, "method": {"name": "HSE06 supercell at one k-point, with the atoms held where r²SCAN+rVV10 left them after a search in PBEsol, and corrected for its size", "program": "VASP 6.6.1, with our DFT code for the band gap and the permittivities, and pydefect 0.10.1 for the correction", "known_error": "Twenty donors' levels were 0.13 eV from measured ones on average, but the eight deeper than 0.1 eV were 0.3 off and the worst 1.2."}, "notes": ["Charges from +1 to −1 were calculated, in a supercell of 112 atoms whose images lie 10.0 Å apart. There, at one mean-value k-point, away from Γ, VASP relaxed 13 defect structures with PBEsol, and then, with r²SCAN+rVV10, the best at each charge that the defect held. A relaxation stops, often at its first step in the second functional, once it is predicted to gain under 4 meV more in the first or 8 meV in the second, and that gain is counted. One that runs out of steps may have up to 50 meV left. The size correction (after Kumagai and Oba) uses a static permittivity of 6.7 to 9.8 by axis. Of three sites it is on the one that is lowest at a charge of +1, by 0.01 and 0.76 eV in PBEsol. Its other charges were started only there, and on another site its levels may differ. Of the four sites that O has, only three were calculated.", "Only the nearest neighbours are listed, so longer bonds may be left out.", "The remaining notes are on the crystal's structure and ground state.", "The gap in r²SCAN+rVV10 is typically 20 to 30% too narrow, by our tests."], "caution": "Some of these results are doubtful; see the notes after them.", "structure": {"cell": {"a": 4.531, "b": 4.989, "c": 17.469, "beta": 91.07}, "sites": [["Zn", "4e", 0.2452, 0.0122, 0.2487], ["As", "4e", 0.0094, 0.7267, 0.0906], ["As", "4e", 0.4926, 0.7175, 0.9068], ["O", "4e", 0.0093, 0.2346, 0.8091], ["O", "4e", 0.1097, 0.6204, 0.9117], ["O", "4e", 0.3915, 0.6295, 0.0836], ["O", "4e", 0.496, 0.2372, 0.6936]], "relaxed_in": "r²SCAN+rVV10", "starting_structure": "a measured one from the Crystallography Open Database"}, "values": {"host_band_gap_eV": 4.84, "stable_charges": [1, 0, -1], "transition_levels": [{"charges": "+1/0", "above_valence_band_eV": 3.3, "below_conduction_band_eV": 1.54}, {"charges": "0/-1", "above_valence_band_eV": 3.52, "below_conduction_band_eV": 1.33}]}, "ground_state": {"method": "r²SCAN+rVV10", "program": "our DFT code", "energy_above_hull_meV_per_atom": 0, "magnetic_order": "none"}, "notes_on_the_results": {"notes": ["VASP then ran HSE06 on three of the defect's structures and on the perfect cell, with the atoms held. Those are the states that were stable in r²SCAN or might become so, and the hybrid hasn't tested any other charge. The valence-band top is the perfect cell's highest level, moved by r²SCAN's step from its k-point to the true top, and the gap of 4.8 eV is HSE06's by our DFT code.", "As the Fermi level rises through the gap, the defect's charge goes from +1 to 0, then −1. (+1/0) lies 3.30 eV above the valence-band top and 1.54 eV below the conduction-band bottom. (0/−1) lies 3.52 eV above the valence-band top and 1.33 eV below the conduction-band bottom.", "Counting from the valence-band top, the study from r²SCAN+rVV10's energies, in the same gap, has (+1/0) at 3.15 eV; (0/−1) at 3.39 eV.", "At a charge of +1, it has 2 Zn at 2.35 Å and 1 As at 2.55 Å, where O had 1 As at 1.77 Å and 2 Zn at 1.96 Å, and lies 0.3 Å off the site, and one As atom has moved 0.7 Å away from the defect's site. At a charge of 0, with one unpaired electron and 58% of the atoms' spin on one As, it has 2 Zn at 2.25 to 2.30 Å, where O had 1 As at 1.77 Å and 2 Zn at 1.96 Å (of which 1 As is now 2.84 Å away), and lies 0.4 Å off the site, and one As atom has moved 1.0 Å away from the defect's site. At a charge of −1, it has 2 Zn at 2.22 to 2.27 Å, where O had 1 As at 1.77 Å and 2 Zn at 1.96 Å (of which 1 As is now 3.01 Å away), and lies 0.4 Å off the site, and one As atom has moved 1.1 Å away from the defect's site.", "The charge 0 is stable by only 0.11 eV, which is within this method's error, so it may not be stable at all. HSE06 often makes so wide a gap too narrow, by a few tenths of an eV or, in the widest, by over 2 eV, so levels may lie further from one edge or both than is given, and one just inside the true gap may be missed.", "The remaining notes are on the crystal's structure and ground state.", "An estimate puts this formula's other structure higher. It rests on a stored DFT result in our DFT code's r²SCAN+D4, shifted by a fit to the scale of our DFT code's r²SCAN+rVV10. Only the shift depends on a structure that a learned potential relaxed."]}, "run_times": {"this_property": ["Our DFT code, r²SCAN single point, 2 runs (28 atoms): 12 s (24 k-points) and 58 s (96 k-points) on 4 vCPUs (Intel Xeon).", "Our DFT code, r²SCAN single point with band energies, 4 runs (28 atoms): from 17 s (50 k-points, bands at 4 k-points) to 98 s (24 k-points, bands at 32 k-points) on 4 vCPUs, summing to 4.3 min.", "Our DFT code, HSE06 single point with band energies (28 atoms, 18 k-points, bands at 2 k-points): 3.2 min on 16 vCPUs (Intel Xeon Platinum 8124M).", "Our DFT code, r²SCAN DFPT Γ-point phonons, permittivity and Born charges with their ground state (28 atoms, 24 k-points, further k-points of its own for the field's response): 3.6 min on 4 vCPUs (AMD EPYC).", "pydefect, finite-size charge corrections, 14 runs: 2 to 4 s each on 4 vCPUs (AMD EPYC), summing to 46 s.", "Its runs, timed or not, include those on the perfect crystal, and the semilocal search for the defect's structures."]}}